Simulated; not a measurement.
{"formula": "CsAlP2TeS6", "space_group": "C2", "property": "band gap", "method": {"name": "HSE06, without phonons or spin–orbit coupling, but for the values that name the coupling", "program": "dft", "known_error": "In our tests on 150 semiconductors to which it gave 1 to 4 eV, HSE06 missed the measured gap by 0.3 eV on average, and was up to about 1 eV too narrow in ionic ones."}, "notes": ["HSE06's band edges were sought on its k-mesh, at points where the ground state's bands lie at or near their edges, and where its own levels pointed to a narrower gap. So a place that symmetry doesn't fix is usually taken from those bands, and is only rough.", "The change that spin–orbit coupling makes to the gap is from HSE06 made self-consistent with it.", "In our tests on 16 gaps under 4 eV, HSE06 with the coupling was 0.2 eV narrower than measured on average, and it can be 1 eV narrower in an ionic crystal.", "Coordinates of k are in the reciprocal axes of the conventional cell."], "structure": {"cell": {"a": 8.977, "b": 9.474, "c": 7.196, "beta": 96.81}, "sites": [["Cs", "2a", 0, 0, 0], ["Al", "2b", 0, 0.6297, 0.5], ["P", "4c", 0.2101, 0.2783, 0.5756], ["Te", "2b", 0, 0.1072, 0.5], ["S", "4c", 0.1445, 0.4559, 0.7008], ["S", "4c", 0.1483, 0.6606, 0.2421], ["S", "4c", 0.1769, 0.8026, 0.6512]], "relaxed_in": "r²SCAN+rVV10", "starting_structure": "a calculated one from the Open Quantum Materials Database"}, "values": {"band_gap_eV": 2.88, "gap_type": "indirect", "valence_top_at": "Γ", "conduction_bottom_at": "near k = (0.17, 0.49, −0.28)", "least_direct_gap_eV": 3.08, "least_direct_gap_at": "near k = (0.15, 0.54, −0.1)", "band_gap_with_spin_orbit_eV": 2.8, "least_direct_gap_with_spin_orbit_eV": 3.0}, "ground_state": {"method": "r²SCAN+rVV10", "program": "dft", "energy_above_hull_meV_per_atom": 53, "band_gap_eV": 2.3, "band_gap_with_spin_orbit_eV": 2.23, "magnetic_order": "none"}, "run_times": {"this_property": ["HSE06 single point with band energies, 2 runs (11 atoms): 14 s (18 k-points, bands at 3 k-points) and 29 s (45 k-points, bands at 10 k-points) on 16 vCPUs (Intel Xeon).", "HSE06+SOC single point with band energies (11 atoms, 18 k-points, bands at 3 k-points): 53 s on 16 vCPUs (AMD EPYC).", "Together these used 26 vCPU-minutes."]}}